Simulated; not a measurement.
{"formula": "LiF", "space_group": "Fm-3m", "property": "the elastic constants, and the bulk, shear and Young's moduli", "method": {"name": "small strains, starting from the crystal as relaxed in r²SCAN", "program": "our DFT code", "run_in": "r²SCAN", "as_run": ["Our DFT code strained the relaxed crystal, in r²SCAN."], "in_general": "The cell is strained slightly along each independent direction, its atoms are relaxed, and the elastic constants are read from the stresses, in the ground state's own method and magnetic order. The moduli are Hill's means for a dense polycrystal at 0 K. They say how a perfect crystal gives at first, and nothing of when it yields or breaks. Our DFT code, VASP or ABINIT gives the forces and stresses, and our own scripts fit the constants to them. Outside our DFT code they also relax the atoms, and they correct VASP's stress for its cutoff."}, "notes": ["Our DFT code strained the relaxed crystal, in r²SCAN."], "structure": {"cell": {"a": 3.99}, "sites": [["Li", "4a", 0, 0, 0], ["F", "4b", 0.5, 0.5, 0.5]], "relaxed_in": "r²SCAN", "starting_structure": "a measured one from the Crystallography Open Database"}, "values": {"bulk_modulus_in_GPa": 78, "shear_modulus_in_GPa": 58, "Young's_modulus_in_GPa": 139}, "notes_on_the_results": {"notes": ["Elastic constants in GPa (atoms relaxed under strains of about 1%): C₁₁ = 139, C₁₂ = 46.9, C₄₄ = 67.3.", "A polycrystal, by Hill's mean: bulk modulus 77.6 GPa, shear modulus 57.8 GPa, Young's modulus 139 GPa, Poisson's ratio 0.20."]}, "run_times": {"this_calculation": ["Our DFT code, r²SCAN relaxation in a fixed cell for the elastic constants, 2 runs (2 atoms, 10×10×10 k-mesh, 1 step): 2 to 4 s each on 4 vCPUs (Intel Xeon)."]}}